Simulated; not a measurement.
{"series": "CH3CO* → CH2CO* + H*, on the clean faces of conductors", "what_changes": "the face", "about": "These values are gathered from the members' own records, and the series may have further members that aren't given here. A pair of members is compared in the methods that have both. The methods disagree on it if two put it in opposite orders, each by more than any stated margin, and it's otherwise too close to tell if one is within that margin. Signs are counted likewise. A percentage is null where the mean size is within the margin. Agreement between methods doesn't show that they're right.", "quantities": [{"quantity": "the reaction's energy, in eV", "methods_and_checks": ["Plane-wave PAW DFT. rev-vdW-DF2 made the structures and vibrations, from starts that learned potentials proposed, and r²SCAN+rVV10, optB88-vdW and RPBE are single points on those structures. optB88-vdW is close kin to rev-vdW-DF2, so their agreement shows little, and RPBE has no dispersion, so it binds large fragments too weakly. A star marks what is adsorbed. Each fragment is alone in its cell on a clean face, where a film that grows is crowded and rough. Energies are electronic, with no zero-point energy unless they say so. Against 9 binding energies of H, O and small molecules on Ru, Rh and Ir, derived from measurements, the mean absolute error was 0.33 eV (29% of the mean size) in rev-vdW-DF2, 0.49 (43%) in r²SCAN+rVV10, 0.33 (29%) in optB88-vdW and 0.29 (25%) in RPBE. In rev-vdW-DF2, all of them were too strong. RPBE's error is mostly that of NH₃ and two alkanes, which it binds too weakly or not at all. In rev-vdW-DF2, 7 differences between them of over 0.2 eV (0.61 on average) were 25% off, and 100% had the right sign. So rev-vdW-DF2 missed our pass mark (0.2 eV and 25%, with differences under 50% off and 85% right in sign). Trends between faces are barely tested. No measured case had a halogen, a precursor or a large ligand, or was on Mo or a compound."], "members": [{"member": "Co(0001)", "rev-vdW-DF2": 0.13, "r²SCAN+rVV10": 0.2, "optB88-vdW": 0.23, "RPBE": 0.35}, {"member": "CoSi₂(111)", "rev-vdW-DF2": 0.16, "r²SCAN+rVV10": 0.04, "optB88-vdW": 0.22, "RPBE": 0.25}, {"member": "Ir(111)", "rev-vdW-DF2": 0.23, "r²SCAN+rVV10": 0.11, "optB88-vdW": 0.33, "RPBE": 0.49}, {"member": "Ir(211)", "rev-vdW-DF2": 0.04, "r²SCAN+rVV10": 0.0, "optB88-vdW": 0.1, "RPBE": 0.13}, {"member": "IrSi(011)", "rev-vdW-DF2": 0.3, "r²SCAN+rVV10": 0.12, "optB88-vdW": 0.44, "RPBE": 0.43}, {"member": "Mo(110)", "rev-vdW-DF2": -0.22, "r²SCAN+rVV10": -0.27, "optB88-vdW": -0.2, "RPBE": -0.11}, {"member": "Ni(111)", "rev-vdW-DF2": 0.2, "r²SCAN+rVV10": 0.08, "optB88-vdW": 0.32, "RPBE": 0.43}, {"member": "Pt(111)", "rev-vdW-DF2": 0.0, "r²SCAN+rVV10": -0.05, "optB88-vdW": 0.08, "RPBE": 0.08}, {"member": "Rh(111)", "rev-vdW-DF2": 0.13, "r²SCAN+rVV10": 0.04, "optB88-vdW": 0.26, "RPBE": 0.43}, {"member": "Ru(0001)", "rev-vdW-DF2": -0.22, "r²SCAN+rVV10": -0.32, "optB88-vdW": -0.09, "RPBE": 0.07}, {"member": "Ru(10-15)", "rev-vdW-DF2": -0.27, "r²SCAN+rVV10": -0.41, "optB88-vdW": -0.2, "RPBE": 0.03}, {"member": "RuAl(110)", "rev-vdW-DF2": 0.02, "r²SCAN+rVV10": -0.04, "optB88-vdW": 0.1, "RPBE": 0.14}, {"member": "W(110)", "rev-vdW-DF2": -0.23, "r²SCAN+rVV10": -0.32, "optB88-vdW": -0.19, "RPBE": -0.14}], "agreement": {"margin": 0.05, "all methods but RPBE": {"on_each_member's_sign": {"agree": 8, "disagree": 0, "too_close_to_tell": 5}, "on_each_pair's_order": {"agree": 56, "disagree": 3, "too_close_to_tell": 19}}, "all methods": {"on_each_member's_sign": {"agree": 6, "disagree": 1, "too_close_to_tell": 6}, "on_each_pair's_order": {"agree": 53, "disagree": 7, "too_close_to_tell": 18}}, "r²SCAN+rVV10 against rev-vdW-DF2": {"on_each_member's_sign": {"agree": 8, "disagree": 0, "too_close_to_tell": 5}, "on_each_pair's_order": {"agree": 56, "disagree": 3, "too_close_to_tell": 19}, "mean_difference": -0.0838, "mean_absolute_difference_as_percent_of_the_mean_size": 57.2, "mean_absolute_difference_in_changes_between_members_as_percent_of_their_mean_size": 29.4}, "optB88-vdW against rev-vdW-DF2": {"on_each_member's_sign": {"agree": 10, "disagree": 0, "too_close_to_tell": 3}, "on_each_pair's_order": {"agree": 64, "disagree": 0, "too_close_to_tell": 14}, "mean_difference": 0.0869, "mean_absolute_difference_as_percent_of_the_mean_size": 52.6, "mean_absolute_difference_in_changes_between_members_as_percent_of_their_mean_size": 19.2}, "RPBE against rev-vdW-DF2": {"on_each_member's_sign": {"agree": 8, "disagree": 1, "too_close_to_tell": 4}, "on_each_pair's_order": {"agree": 58, "disagree": 1, "too_close_to_tell": 19}, "mean_difference": 0.178, "mean_absolute_difference_as_percent_of_the_mean_size": 107.4, "mean_absolute_difference_in_changes_between_members_as_percent_of_their_mean_size": 45.1}}}, {"quantity": "the barrier, as the rise from the reactants to the highest of them, the top and the products, in eV", "methods_and_checks": ["Plane-wave PAW DFT. rev-vdW-DF2 made the structures and vibrations, from starts that learned potentials proposed, and r²SCAN+rVV10, optB88-vdW and RPBE are single points on those structures. optB88-vdW is close kin to rev-vdW-DF2, so their agreement shows little, and RPBE has no dispersion, so it binds large fragments too weakly. A star marks what is adsorbed. Each fragment is alone in its cell on a clean face, where a film that grows is crowded and rough. Energies are electronic, with no zero-point energy unless they say so. Against 15 barriers of small molecules on Ru, Rh, Ir and NiAl, derived from measurements (three are those of functionals that match molecular beams, one of them RPBE), the mean absolute error was 0.41 eV (46% of the mean size) in rev-vdW-DF2, 0.50 (55%) in r²SCAN+rVV10, 0.35 (39%) in optB88-vdW and 0.16 (18%) in RPBE. On average rev-vdW-DF2 put the 7 from the gas 0.56 eV (77%) too low, the 5 splittings on the surface 0.29 eV (31%) too low and the 3 recombinations 0.28 eV (22%) too high. In rev-vdW-DF2, 29 differences between them of over 0.2 eV (0.87 on average) were 58% off, and 86% had the right sign. So rev-vdW-DF2 missed our pass mark (0.2 eV and 25%, with differences under 50% off and 85% right in sign). RPBE met it. Trends between faces are barely tested. No measured case had a halogen, a precursor or a large ligand, or was on Mo or a silicide."], "members": [{"member": "Co(0001)", "rev-vdW-DF2": 0.68, "r²SCAN+rVV10": 0.88, "optB88-vdW": 0.77, "RPBE": 0.87}, {"member": "CoSi₂(111)", "rev-vdW-DF2": 1.29, "r²SCAN+rVV10": 1.38, "optB88-vdW": 1.3, "RPBE": 1.4}, {"member": "Ir(111)", "rev-vdW-DF2": 0.95, "r²SCAN+rVV10": 0.88, "optB88-vdW": 1.08, "RPBE": 1.19}, {"member": "Ir(211)", "rev-vdW-DF2": 1.0, "r²SCAN+rVV10": 0.93, "optB88-vdW": 1.11, "RPBE": 1.13}, {"member": "IrSi(011)", "rev-vdW-DF2": 1.09, "r²SCAN+rVV10": 1.05, "optB88-vdW": 1.22, "RPBE": 1.28}, {"member": "Mo(110)", "rev-vdW-DF2": 0.42, "r²SCAN+rVV10": 0.43, "optB88-vdW": 0.48, "RPBE": 0.52}, {"member": "Ni(111)", "rev-vdW-DF2": 0.78, "r²SCAN+rVV10": 0.76, "optB88-vdW": 0.89, "RPBE": 0.96}, {"member": "Pt(111)", "rev-vdW-DF2": 0.98, "r²SCAN+rVV10": 1.01, "optB88-vdW": 1.05, "RPBE": 1.02}, {"member": "Rh(111)", "rev-vdW-DF2": 0.73, "r²SCAN+rVV10": 0.68, "optB88-vdW": 0.86, "RPBE": 1.0}, {"member": "Ru(0001)", "rev-vdW-DF2": 0.43, "r²SCAN+rVV10": 0.38, "optB88-vdW": 0.56, "RPBE": 0.69}, {"member": "Ru(10-15)", "rev-vdW-DF2": 0.39, "r²SCAN+rVV10": 0.32, "optB88-vdW": 0.5, "RPBE": 0.69}, {"member": "RuAl(110)", "rev-vdW-DF2": 0.51, "r²SCAN+rVV10": 0.49, "optB88-vdW": 0.59, "RPBE": 0.6}, {"member": "W(110)", "rev-vdW-DF2": 0.4, "r²SCAN+rVV10": 0.39, "optB88-vdW": 0.46, "RPBE": 0.5}], "agreement": {"margin": 0.05, "all methods but RPBE": {"on_each_member's_sign": {"agree": 13, "disagree": 0}, "on_each_pair's_order": {"agree": 62, "disagree": 3, "too_close_to_tell": 13}}, "all methods": {"on_each_member's_sign": {"agree": 13, "disagree": 0}, "on_each_pair's_order": {"agree": 60, "disagree": 8, "too_close_to_tell": 10}}, "r²SCAN+rVV10 against rev-vdW-DF2": {"on_each_member's_sign": {"agree": 13, "disagree": 0}, "on_each_pair's_order": {"agree": 63, "disagree": 1, "too_close_to_tell": 14}, "mean_difference": -0.00538, "mean_absolute_difference_as_percent_of_the_mean_size": 7.6, "mean_absolute_difference_in_changes_between_members_as_percent_of_their_mean_size": 22.5}, "optB88-vdW against rev-vdW-DF2": {"on_each_member's_sign": {"agree": 13, "disagree": 0}, "on_each_pair's_order": {"agree": 66, "disagree": 0, "too_close_to_tell": 12}, "mean_difference": 0.0938, "mean_absolute_difference_as_percent_of_the_mean_size": 12.6, "mean_absolute_difference_in_changes_between_members_as_percent_of_their_mean_size": 11.7}, "RPBE against rev-vdW-DF2": {"on_each_member's_sign": {"agree": 13, "disagree": 0}, "on_each_pair's_order": {"agree": 64, "disagree": 2, "too_close_to_tell": 12}, "mean_difference": 0.169, "mean_absolute_difference_as_percent_of_the_mean_size": 22.8, "mean_absolute_difference_in_changes_between_members_as_percent_of_their_mean_size": 27.1}}}]}